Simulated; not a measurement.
{"step": "HCN* → CH* + N*", "covered_by": "N*, 4 in the cell, or 3.9 a nm²", "face": "Ir(111)", "about": "Part of a network of reactions for the thermal atomic layer deposition of Ir on itself. The slab was cut from the crystal at rev-vdW-DF2's lattice (a = 3.859 Å), and is 11.1 Å thick, with its lowest 67% of atoms held. In rev-vdW-DF2's tests of this slab with Cl, CO and an adatom, a finer k-mesh than the energies' moved an energy of adsorption by up to 0.02 eV (1.0%), a wider cell (where the site was the same) by 0.05 eV (2.3%), and more held layers by 0.06 eV (2.9%), where the percentages are of those energies' mean size.", "method": "Plane-wave PAW DFT in our DFT code. rev-vdW-DF2 made the structures and vibrations, from starts that learned potentials proposed, and r²SCAN+rVV10, optB88-vdW and RPBE are single points on those structures. optB88-vdW is close kin to rev-vdW-DF2, so their agreement shows little. RPBE has no dispersion, so it binds large fragments too weakly, to the slab and to each other. A star marks what is adsorbed. Energies are electronic, with no zero-point energy unless they say so. PET-MAD ran with D3 dispersion. The slab is Ir96, with its lowest 64 atoms held, in a cell of 1.03 nm² by 27.5 Å, with a dipole correction. Its k-mesh is 2×2 shifted for structures and 3×3 shifted for energies, which are extrapolated from a Gaussian smearing of 0.2 eV. Each energy had a search for lower electronic states. rev-vdW-DF2's also tested for a magnet, and the other methods have spin only where it found one. In a bond or a structure the slab's atoms are marked (s) and the layer's (l), and z is from the slab's highest atom under the layer alone. Atoms count as bonded within 1.22 times the sum of their covalent radii plus 0.1 Å, and hollows of different stacking aren't told apart. Wavenumbers are with the slab held still, so by the reduced mass the stretch of a bond to one of its atoms is too low, by up to about half where that atom is much the lighter. The layer is held still too, so the stretch of a heavy atom's bond to one of its light atoms can be several times too low. The layer's copies are spectators, and whatever the equation names is added to them. Every structure has that same count, which stay whole on the slab but are arranged anew, and its energy is taken against the layer alone, as its own search arranged it, which needn't be the lowest way. What is added can squeeze the spectators into the rest of a small cell, which can cost more than on a wide face at this coverage. Only a metal atom that is added, bare or in a complex, may bond to spectators, and not if one of its ligands is their like. Any other bond to one counts as another species, and so as another step. Whether such a layer would form, or last at a process's temperature, isn't tested here. Each reactant and product is at its lowest found, in a cell of its own with the whole layer.", "the_layer_alone_in_rev-vdW-DF2": {"copies_by_their_bonds": {"N to 3 Ir": 4}}, "search": "The learned potential PET-MAD began 18 scans and 40 guesses with the bonds half made, tried tops in 112 further arrangements of the spectators, and refined the lowest. DFT tried 3 of its lowest paths, and a lower one may exist. Moves between sites, of the spectators too, are taken to be faster than the step.", "known_errors": ["Against 15 barriers of small molecules on Ru, Rh, Ir and NiAl, derived from measurements (three are those of functionals that match molecular beams, one of them RPBE), the mean absolute error was 0.41 eV (46% of the mean size) in rev-vdW-DF2, 0.50 (55%) in r²SCAN+rVV10, 0.35 (39%) in optB88-vdW and 0.16 (18%) in RPBE. On average rev-vdW-DF2 put the 7 from the gas 0.56 eV (77%) too low, the 5 splittings on the surface 0.29 eV (31%) too low and the 3 recombinations 0.28 eV (22%) too high. In rev-vdW-DF2, 29 differences between them of over 0.2 eV (0.87 on average) were 58% off, and 86% had the right sign. So rev-vdW-DF2 missed our pass mark (0.2 eV and 25%, with differences under 50% off and 85% right in sign). RPBE met it. Trends between faces are barely tested. No measured case had a halogen, a precursor or a large ligand, or was on Mo or a silicide.", "That check is of clean faces. Among spectators only two values were checked, water's binding among O on Ru and CO's barrier to burning among O on Rh (with 0.44 of a layer, against the measured 0.5), and the mean absolute error was 0.18 eV (20% of the mean size) in rev-vdW-DF2, 0.33 (37%) in r²SCAN+rVV10, 0.18 (21%) in optB88-vdW and 0.27 (30%) in RPBE. These are too few for a pass.", "A lower arrangement may exist. A fragment that is no step's reactant has seldom had such a start.", "Of 161 random states and tops on covered faces, a search twice as long from another seed found one lower by over 0.1 eV for 29 (18%), by 1.12 eV at most, and only a higher one for 25. It found one for 1 of the 2 that had none.", "In 14 random cases with no spin in the narrower cells, VASP's r²SCAN+rVV10 gave the saddles' heights over their two ends within 0.008 eV of this program's on average (1.0% of their mean size), and 0.04 eV at worst."], "outcome": "The top is a saddle that was converged on DFT's forces, with a negative curvature along its mode. DFT relaxations from its two sides gave the structures before and after it. Those could stop at 0.05 eV/Å, so either may be a shelf and no true minimum.", "top_above_the_reactants_eV": {"covered": {"rev-vdW-DF2": 1.31, "r²SCAN+rVV10": 1.3, "optB88-vdW": 1.49, "RPBE": 1.5, "range": "0.20 eV, 14% of their mean size (0.19 eV without RPBE)"}, "clean": {"rev-vdW-DF2": 0.86, "r²SCAN+rVV10": 0.86, "optB88-vdW": 0.93, "RPBE": 0.91}}, "top_above_the_free_molecule_eV": {"covered": {"rev-vdW-DF2": 0.25, "r²SCAN+rVV10": 0.07, "optB88-vdW": 0.45, "RPBE": 1.04, "range": "0.97 eV, 214% of their mean size (0.38 eV without RPBE)", "signs": "agree"}, "clean": {"rev-vdW-DF2": -0.56, "r²SCAN+rVV10": -0.8, "optB88-vdW": -0.34, "RPBE": 0.23}}, "top_above_the_products_eV": {"covered": {"rev-vdW-DF2": 1.6, "r²SCAN+rVV10": 1.69, "optB88-vdW": 1.62, "RPBE": 1.62, "range": "0.09 eV, 6% of their mean size (0.09 eV without RPBE)"}, "clean": {"rev-vdW-DF2": 1.75, "r²SCAN+rVV10": 1.85, "optB88-vdW": 1.75, "RPBE": 1.7}}, "reaction_energy_eV": {"covered": {"rev-vdW-DF2": -0.29, "r²SCAN+rVV10": -0.4, "optB88-vdW": -0.14, "RPBE": -0.12, "range": "0.28 eV, 118% of their mean size (0.26 eV without RPBE)", "signs": "agree"}, "clean": {"rev-vdW-DF2": -0.89, "r²SCAN+rVV10": -0.99, "optB88-vdW": -0.82, "RPBE": -0.8}}, "rise_of_the_top_from_the_clean_face_eV": {"rev-vdW-DF2": 0.81, "r²SCAN+rVV10": 0.87, "optB88-vdW": 0.79, "RPBE": 0.81, "range": "0.08 eV, 10% of their mean size (0.08 eV without RPBE)", "signs": "agree"}, "rates": {"about": "By transition-state theory, at kT/h over the highest in free energy of the top and the two sides, with no tunnelling, diffusion or count of equivalent paths. Where two fragments meet, a constant is per site, and is to be multiplied by both coverages. The adsorbate's atoms vibrate harmonically on a rigid slab, with imaginary modes and those under 50 cm⁻¹ raised to that, which understates the entropy of what is loosely bound. They leave out the layer's own vibrations and the entropy of its arrangements.", "°C": [200, 300, 400], "forward": {"rev-vdW-DF2_zero_point_change_to_the_top_eV": -0.05, "rev-vdW-DF2_prefactor_over_the_top_at_300_°C_per_s": "5.1e+11", "log10_rate_constant_per_s": {"rev-vdW-DF2": [-1.7, 0.6, 2.3], "r²SCAN+rVV10": [-1.5, 0.8, 2.4], "optB88-vdW": [-3.5, -0.9, 1.0], "RPBE": [-3.7, -1.0, 0.8], "range": [2.2, 1.8, 1.6], "range_without_RPBE": [2.0, 1.7, 1.4]}}, "backward": {"rev-vdW-DF2_zero_point_change_to_the_top_eV": -0.03, "rev-vdW-DF2_prefactor_over_the_top_at_300_°C_per_s": "1.2e+13", "log10_rate_constant_per_s": {"rev-vdW-DF2": [-3.6, -0.7, 1.4], "r²SCAN+rVV10": [-4.7, -1.5, 0.7], "optB88-vdW": [-3.9, -0.9, 1.2], "RPBE": [-3.9, -0.9, 1.2], "range": [1.1, 0.8, 0.7], "range_without_RPBE": [1.1, 0.8, 0.7]}}, "from_the_gas": {"about": "Of an ideal gas that is trapped at every collision, and then either leaves or takes this step, on 15 sites a nm². It assumes a free way to where the path begins, which may be a ready hole in the layer, so the real chance may be orders of magnitude lower.", "collisions_per_site_and_s_at_10_Pa": [16000.0, 14000.0, 13000.0], "log10_chance_per_collision_if_the_way_in_is_free": {"rev-vdW-DF2": [-6.8, -6.2, -5.9], "r²SCAN+rVV10": [-4.8, -4.7, -4.5], "optB88-vdW": [-8.8, -8.0, -7.3], "RPBE": [-15.1, -13.2, -11.7], "range": [10.3, 8.5, 7.2], "range_without_RPBE": [4.0, 3.3, 2.8]}}}, "in_rev-vdW-DF2": {"apart": {"HCN*": "N to 1 Ir", "CH*": "C to 3 Ir", "N*": "N to 3 Ir"}, "along_the_path": {"before": {"eV_against_the_top_on_the_structures_mesh": -1.01, "parting_C1–N3_Å": 1.33, "bonded": "C to 2 Ir; N to 2 Ir"}, "top": {"eV_against_the_top_on_the_structures_mesh": 0.0, "parting_C1–N3_Å": 1.75, "bonded": "C to 3 Ir; N to 3 Ir"}, "after": {"eV_against_the_top_on_the_structures_mesh": -0.37, "parting_C1–N3_Å": 2.27, "bonded": "C to 3 Ir; N to 3 Ir"}}, "at_the_top": {"bonds_to_the_slab_Å": {"C1–Ir(s)": [2.04, 2.08, 2.1], "N3–Ir(s)": [1.99, 2.07, 2.08]}, "own_bonds_Å": {"C1–H2": 1.09, "C1–N3": 1.75}, "bader_charge_e": -0.77, "bader_charges_e": {"C1": -0.21, "H2": 0.14, "N3": -0.69}, "work_function_eV": {"the_layer_alone": 5.93, "with_it": 5.72}, "wavenumbers_cm-1": "471i 292 342 370 479 600 802 974 3063", "to_the_nearest_spectators_Å": ["N3–N(l) 3.99", "C1–N(l) 4.66", "C1–N(l) 4.71"], "structure_Å": "C1 0.00 0.00 1.35; H2 0.00 0.16 2.43; N3 0.00 -1.75 1.28; Ir(s) 1.44 -0.84 0.08; Ir(s) 0.02 1.50 -0.03; Ir(s) -1.43 -0.84 0.09; Ir(s) -0.03 -3.24 -0.03; N(l) 2.64 -4.73 1.15; N(l) 4.02 2.36 1.12; N(l) 0.10 4.70 1.15"}}, "doubts": ["The barrier to getting through the layer from the gas has no estimate here, and may be what limits this step."], "run_times": ["a search for a fragment's layers with the learned potential PET-MAD (116 atoms): 1,474 s on 16 vCPUs (AMD EPYC).", "anneals by molecular dynamics, and relaxations with a learned potential, and not DFT (100 atoms): 90 s on one shared H100.", "relaxations with a learned potential, and not DFT (100 atoms): 1 s on one shared H100.", "rev-vdW-DF2 relaxation of a slab in our DFT code, 5 runs (100 atoms): 60 to 94 s each on 16 vCPUs (AMD EPYC, Intel Xeon).", "rev-vdW-DF2 single point on a slab in our DFT code, with a search for lower electronic states, 3 runs (100 to 103 atoms): 98 to 497 s each on 16 vCPUs (AMD EPYC, Intel Xeon).", "a search for a fragment's poses with the learned potential PET-MAD (99 atoms): 209 s on 16 vCPUs (AMD EPYC).", "a search for a step's saddles with the learned potential PET-MAD, 2 runs (99 to 103 atoms): 682 to 727 s each on 16 vCPUs (AMD EPYC).", "a search for a fragment's poses among spectators with the learned potential PET-MAD (103 atoms): 327 s on 16 vCPUs (Intel Xeon).", "rev-vdW-DF2 search for a saddle and its ends in our DFT code, with the learned potential PET-MAD choosing the steps (103 atoms): 990 s on 16 vCPUs (AMD EPYC).", "r²SCAN+rVV10 single point on a slab in our DFT code, with a search for lower electronic states, 2 runs (100 to 103 atoms): 194 to 425 s each on 16 vCPUs (AMD EPYC, Intel Xeon).", "optB88-vdW single point on a slab in our DFT code, with a search for lower electronic states, 2 runs (100 to 103 atoms): 56 to 208 s each on 16 vCPUs (AMD EPYC, Intel Xeon).", "RPBE single point on a slab in our DFT code, with a search for lower electronic states, 2 runs (100 to 103 atoms): 61 to 68 s each on 16 vCPUs (AMD EPYC).", "rev-vdW-DF2 force constants of an adsorbate by finite differences in our DFT code (103 atoms): 455 s on 16 vCPUs (AMD EPYC)."]}